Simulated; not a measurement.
{"formula": "TiZnSn", "space_group": "Cmmm", "property": "plasma frequency and Fermi velocity", "method": {"name": "r²SCAN", "program": "The DFT code and BoltzTraP2 26.3.1", "known_error": "In our tests on 28 metals, its plasma frequencies missed the measured ones by 13% in the median and were mostly too high, most of all in the magnets Fe and FeSn, at 1.7 and 2.6 times the measured."}, "notes": ["BoltzTraP2 interpolated the bands from 2244 irreducible k-points. The sums over the Fermi surface are at 300 K, without spin–orbit coupling. The plasma frequency is Drude's, unscreened. All electrons are taken to have one mean free path λ, which isn't calculated. Correlations that make electrons heavier are left out."], "structure": {"cell": {"a": 4.023, "b": 12.971, "c": 4.043}, "sites": [["Ti", "4i", 0, 0.3488, 0], ["Zn", "2a", 0, 0, 0], ["Zn", "2c", 0.5, 0, 0.5], ["Sn", "4j", 0, 0.1633, 0.5]], "relaxed_in": "r²SCAN", "starting_structure": "a calculated one from the Alexandria database"}, "values": {"plasma_frequency_eV": 3.62, "rms_fermi_velocity_1e5_m_per_s": 4.19, "resistivity_times_mean_free_path_1e-16_ohm_m2": 16.9, "lowest_plasma_frequency_eV": 3.22, "highest_plasma_frequency_eV": 3.83, "resistivity_times_mean_free_path_along_best_axis_1e-16_ohm_m2": 15.1, "resistivity_times_mean_free_path_along_worst_axis_1e-16_ohm_m2": 20.1}, "ground_state": {"method": "r²SCAN", "program": "dft", "energy_above_hull_meV_per_atom": 62, "magnetic_order": "none"}, "notes_on_the_results": {"notes": ["The plasma frequency is 3.83 eV along b, 3.79 along a and 3.22 along c, with a root mean square of 3.62. On their own k-mesh, these sums have 0.50 states per eV and atom at the Fermi level.", "The resistivity times λ is 15.1 × 10⁻¹⁶ Ω m² along a, 16.3 along b and 20.1 along c, with a harmonic mean of 16.9."]}, "run_times": {"this_property": ["r²SCAN single point with band energies (6 atoms, 400 k-points, bands at 132 k-points): 14 s on 4 vCPUs (AMD EPYC).", "r²SCAN single point with band energies, 6 runs (6 atoms, 400 k-points): from 7 s (bands at 320 k-points) to 70 s (bands at 2,244 k-points) on 16 vCPUs, summing to 1.9 min.", "BoltzTraP2, band interpolation and Boltzmann transport, 4 runs (6 atoms, 5 bands): from 4 s (132 irreducible k-points) to 25 s (2,244 irreducible k-points) on 4 vCPUs (AMD EPYC), summing to 39 s.", "Together these used 33 vCPU-minutes."]}}